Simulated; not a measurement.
{"formula": "MgTa2S4", "space_group": "Imm2", "property": "Seebeck coefficient against doping and temperature", "of": {"carriers": "electrons"}, "method": {"name": "Boltzmann equation at a constant relaxation time, on r²SCAN's bands with spin–orbit coupling", "program": "The DFT code and BoltzTraP2 26.3.1", "known_error": "In our tests on 18 doped crystals with gaps under 1 eV in r²SCAN, it missed 76 measured coefficients by 24 μV/K in the median, and nine in ten by under 100."}, "notes": ["BoltzTraP2 interpolated the bands from 300 k-points that symmetry leaves distinct, and misses further points near the edges by about 1 meV.", "Each mass is that of one parabolic band with as many electrons and the same conductivity or Seebeck coefficient. Those are of the electrons alone, and count the undoped crystal's own among them.", "The values without an axis are for grains of all orientations side by side.", "While one sign of carrier conducts, the coefficient depends on how the relaxation time changes with energy, and not on its length. The second set of values has scattering in proportion to the density of states, which in doped crystals missed measurements by more, nearly always falling short, and sometimes had the wrong sign.", "Doping only moves the Fermi level in the static crystal's bands, which is crude at 10²¹ per cm³. Phonon drag and polarons are left out, and whether the crystal can be so doped or so heated isn't calculated.", "The remaining notes are on the crystal's structure and ground state.", "The crystal lies 50 meV per atom above another structure of this formula, one from our own calculations in space group Pnnm."], "caution": "Some of these results are doubtful; see the notes after them.", "structure": {"cell": {"a": 3.345, "b": 13.377, "c": 5.734}, "sites": [["Mg", "2a", 0, 0, 0], ["Ta", "4d", 0, 0.2522, 0.0098], ["S", "4d", 0, 0.1326, 0.677], ["S", "4d", 0, 0.3687, 0.674]], "relaxed_in": "r²SCAN", "starting_structure": "a calculated one, made by putting other elements into a structure from the Materials Project or the Crystallography Open Database and relaxing it with the learned potential PET-OMat"}, "values": {"net_doping_per_cm3": [1e+18, 1e+19, 1e+20, 1e+21], "seebeck_coefficient_microvolt_per_K": {"300 K": [-479, -309, -150, -55], "600 K": [-111, -296, -245, -96], "900 K": [-61, -116, -263, -125]}, "seebeck_coefficient_with_scattering_by_density_of_states_microvolt_per_K": {"300 K": [-375, -226, -72, -32], "600 K": [100, -91, -151, -58], "900 K": [103, 73, -129, -83]}, "seebeck_coefficient_by_axis_microvolt_per_K": {"a": {"300 K": [-475, -305, -145, -55], "600 K": [-100, -288, -241, -99], "900 K": [-40, -96, -261, -131]}, "b": {"300 K": [-478, -313, -154, -55], "600 K": [-93, -289, -248, -92], "900 K": [-63, -116, -261, -118]}, "c": {"300 K": [-483, -309, -149, -54], "600 K": [-151, -315, -244, -98], "900 K": [-80, -134, -269, -130]}}, "conductivity_over_relaxation_time_1e18_per_ohm_m_s": {"300 K": [0.062, 0.6, 5.7, 47], "600 K": [0.52, 0.75, 5.2, 45], "900 K": [2.2, 2.2, 5.2, 42]}, "conductivity_over_relaxation_time_by_axis_1e18_per_ohm_m_s": {"a": {"300 K": [0.052, 0.5, 4.6, 35], "600 K": [0.42, 0.6, 4.1, 34], "900 K": [1.8, 1.8, 4.1, 33]}, "b": {"300 K": [0.08, 0.77, 7.4, 65], "600 K": [0.73, 1.0, 7.0, 61], "900 K": [2.9, 3.0, 7.0, 55]}, "c": {"300 K": [0.055, 0.53, 5.0, 40], "600 K": [0.42, 0.64, 4.6, 39], "900 K": [1.8, 1.9, 4.5, 37]}}, "undoped_seebeck_coefficient_microvolt_per_K": {"300 K": -97, "600 K": -77, "900 K": -55}, "undoped_seebeck_coefficient_with_scattering_by_density_of_states_microvolt_per_K": {"300 K": 116, "600 K": 121, "900 K": 105}, "undoped_seebeck_coefficient_by_axis_microvolt_per_K": {"a": {"300 K": -108, "600 K": -66, "900 K": -33}, "b": {"300 K": -45, "600 K": -59, "900 K": -57}, "c": {"300 K": -178, "600 K": -118, "900 K": -73}}, "undoped_conductivity_over_relaxation_time_1e18_per_ohm_m_s": {"300 K": 0.016, "600 K": 0.52, "900 K": 2.2}, "undoped_conductivity_over_relaxation_time_by_axis_1e18_per_ohm_m_s": {"a": {"300 K": 0.013, "600 K": 0.42, "900 K": 1.8}, "b": {"300 K": 0.023, "600 K": 0.72, "900 K": 2.9}, "c": {"300 K": 0.013, "600 K": 0.41, "900 K": 1.8}}, "undoped_carriers_of_each_sign_per_cm3": {"300 K": 1.5e+17, "600 K": 5.1e+18, "900 K": 2.3e+19}, "fermi_level_above_the_conduction_band_bottom_eV": {"300 K": [-0.08, -0.02, 0.07, 0.23], "600 K": [-0.14, -0.1, 0.02, 0.22], "900 K": [-0.16, -0.15, -0.04, 0.2]}, "conductivity_mass_in_electron_masses": {"300 K": [0.47, 0.47, 0.5, 0.6], "600 K": [0.53, 0.53, 0.54, 0.63], "900 K": [0.59, 0.59, 0.59, 0.68]}, "seebeck_mass_in_electron_masses": {"300 K": [1.1, 1.1, 1.3, 1.9], "600 K": [1.4, 1.5, 1.5, 1.7], "900 K": [1.6, 1.6, 1.6, 1.6]}, "highest_power_factor_over_relaxation_time_1e10_W_per_m_K2_s": {"300 K": 17, "600 K": 45, "900 K": 68}, "doping_at_that_power_factor_per_cm3": {"300 K": 5e+20, "600 K": 5e+20, "900 K": 6e+20}, "seebeck_coefficient_at_that_power_factor_microvolt_per_K": {"300 K": -83, "600 K": -135, "900 K": -158}, "with_a_coefficient_of_at_least_100_microvolt_per_K": {"highest_power_factor_over_relaxation_time_1e10_W_per_m_K2_s": {"300 K": 16}, "doping_at_that_power_factor_per_cm3": {"300 K": 3e+20}, "seebeck_coefficient_at_that_power_factor_microvolt_per_K": {"300 K": -102}}, "gap_of_these_bands_eV": 0.24}, "ground_state": {"method": "r²SCAN", "program": "dft", "energy_above_hull_meV_per_atom": 50, "magnetic_order": "none"}, "notes_on_the_results": {"notes": ["The undoped crystal's own electrons and holes change the coefficient by 10 μV/K or more up to 10¹⁸ per cm³ at 300 K, up to 10¹⁹ at 600 K and up to 10²⁰ at 900 K, and the second set's often at heavier doping and lower temperature too. Those values hang on the gap, and on giving electrons and holes the same relaxation time. r²SCAN usually makes a gap too narrow. HSE06 gives these bands a gap of 0.48 eV.", "The bands have a gap of 0.24 eV, against a gap of 0.29 eV without spin–orbit coupling.", "Within 0.3 eV of their bottom, the conduction bands have minima at a point near k = (0.15, 0, 0.46) (4 valleys, in one spin–orbit branch), at a point near k = (0.31, 0, 0) (2 valleys, in one spin–orbit branch, 0.01 eV higher), at a point near k = (0.14, 0, 0.44) (4 valleys, in one spin–orbit branch, 0.08 eV higher) and at a point near k = (0.29, 0.01, 0) (2 valleys, in one spin–orbit branch, 0.10 eV higher). Here k is in the reciprocal axes of the conventional cell. Valleys with a barrier of under 15 meV between them count as one. Where the coupling parts the spins, a valley that is named for a point may lie beside it.", "The undoped values hang on the gap, and the coefficient above all on the assumption that electrons and holes have the same relaxation time. At 300, 600 and 900 K the two sets disagree even in its sign, so the bands alone don't settle it.", "The highest power factor is sought among the dopings of 10¹⁷ to 10²¹ per cm³ that give the coefficient the carriers' own sign, and leave the Fermi level within 0.5 eV of the gap. At 300 K its coefficient is under 100 μV/K in size, so the carriers' own conduction of heat would leave a poor thermoelectric.", "The remaining notes are on the crystal's structure and ground state.", "In r²SCAN, a gap as narrow as this crystal's is often half the real one, or less."]}, "run_times": {"this_property": ["r²SCAN+SOC single point with band energies, 3 runs (7 atoms, 135 k-points): from 13 s (bands at 77 k-points) to 17 s (bands at 172 k-points) on 16 vCPUs (AMD EPYC), summing to 45 s.", "BoltzTraP2, band interpolation and Boltzmann transport (7 atoms, 8 bands, 300 irreducible k-points): 6 s on 4 vCPUs (Intel Xeon).", "BoltzTraP2, band interpolation and search for valleys (7 atoms, 8 bands, 300 irreducible k-points): 4 s on 4 vCPUs (Intel Xeon).", "Together these used 13 vCPU-minutes."]}}